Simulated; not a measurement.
{"formula": "Co2Rh3", "space_group": "Immm", "property": "relaxed structure and formation energy", "method": {"name": "r²SCAN", "program": "dft", "known_error": "On magnetic metals in our tests, it missed measured formation enthalpies by 0.08 eV per atom and volumes by 2% on average. Its competing phases and elements may have used any of our builds. Put on one zero, their energies agreed within 0.13 meV per atom in nine of ten, but about one magnetic run in fifty ended in another state."}, "notes": ["A learned potential took the relaxation's first steps, and DFT finished it. No distortion of lower symmetry was looked for, except any that an order of spins or orbitals brings, so the crystal may be unstable against one.", "The hull is built from a list of measured and predicted phases of these elements, in the same method. Most of those were relaxed by a learned potential and then loosely by DFT, which in a few left the potential's cell as it was.", "In our tests the cohesive energies of 22 transition metals missed by 0.4 eV per atom on average, and a compound carries its elements' errors in proportion.", "The states at the Fermi level are averaged over about 0.1 eV.", "A label such as Rh1 counts that element's sites, in the structure's order.", "The formation energy is relative to ferromagnetic fcc Co (lower in r²SCAN than its usual form) and fcc Rh.", "Our list of phases has no other structure of this formula, so none was compared.", "r²SCAN puts the magnetic metals Cr, Fe and Co too low in energy beside many of their compounds, so one that has been made can seem unstable, most of all where that element is among its competing phases. In our tests, the formation energies of CoSb, Co₂P, Zr₂Co, HfCo₂, FeGe, FeSi and Cr₃Si lay about 0.1 to 0.2 eV per atom above measured ones, but those of Pt's alloys with Cr or Fe (CrPt₃, FePt, FePt₃ and Fe₃Pt) lay about as far below.", "r²SCAN can give a metal moments that are too large, or that the real one lacks, and can choose the wrong order."], "values": {"formation_energy_eV_per_atom": 0.04, "energy_above_hull_meV_per_atom": 62, "cohesive_energy_eV_per_atom": 5.11, "band_gap_eV": 0.0, "states_at_fermi_level_per_eV_per_atom": 0.98, "unenhanced_sommerfeld_coefficient_mJ_per_K2_per_mol_of_atoms": 2.32, "density_g_per_cm3": 11.05, "volume_Å3_per_atom": 12.82, "magnetic_order": "antiferromagnetic", "kind_of_order_is_decided_in_this_method": true, "net_moment_μB_per_formula_unit": 0.0, "dimensions_of_bonding": 3, "is_polar": false, "nearest_neighbours_Å": {"Co–Rh": 2.48, "Rh–Rh": 2.65}, "neighbours": {"Co": "6 Rh (1 at 2.48, 4 at 2.59 and 1 at 2.67 Å) and 6 Co (4 at 2.58 and 2 at 2.65 Å) [cuboctahedron]", "Rh1": "10 Rh (2 at 2.65 and 8 at 2.67 Å) and 2 Co at 2.67 Å [cuboctahedron]", "Rh2": "5 Co (1 at 2.48 and 4 at 2.59 Å) and 7 Rh (2 at 2.65, 4 at 2.67 and 1 at 2.83 Å) [cuboctahedron]"}, "lowest_mixture_of_other_formulas": [{"formula": "Co7Rh6", "space_group": "R-3m", "share_of_atoms": 0.743, "formation_energy_eV_per_atom": -0.029, "structure_is_from": "our own calculations"}, {"formula": "Rh", "share_of_atoms": 0.257}], "energy_above_that_mixture_meV_per_atom": 62}, "structure": {"cell": {"a": 2.654, "b": 3.68, "c": 13.13}, "sites": [["Co", "4i", 0, 0, 0.2032], ["Rh", "2a", 0, 0, 0], ["Rh", "4i", 0, 0, 0.3923]], "relaxed_in": "r²SCAN", "before_relaxation": {"source": "a calculated one from the Alexandria database", "space_group": "Immm", "cell": {"a": 2.67, "b": 3.701, "c": 13.226}, "sites": [["Co", "4i", 0, 0, 0.2038], ["Rh", "2a", 0, 0, 0], ["Rh", "4i", 0, 0, 0.3927]]}}, "run_times": {"relaxation_and_ground_state": ["The learned potential PET-OMat, first guess at the structure, which DFT may not use (5 atoms): 6 s on 4 vCPUs (Intel Xeon).", "r²SCAN single point, 10 runs: from 17 s (5 atoms, 675 k-points, light settings) to 67 s (10 atoms, 384 k-points, spin-polarised, light settings) on 4 vCPUs (Intel Xeon), summing to 6.3 min.", "r²SCAN single point, 7 runs (10 atoms, spin-polarised): from 14 s (480 k-points, light settings) to 33 s (810 k-points) on 16 vCPUs, summing to 2.4 min.", "r²SCAN relaxation, 5 runs (spin-polarised): from 14 s (5 atoms, 560 k-points, 6 steps) to 52 s (10 atoms, 810 k-points, 6 steps) on 16 vCPUs (Intel Xeon), summing to 2.6 min.", "r²SCAN single point with band energies (10 atoms, 810 k-points, bands at 298 k-points, spin-polarised): 30 s on 16 vCPUs (AMD EPYC).", "Together these used 1.9 vCPU-hours."]}}